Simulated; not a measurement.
{"formula": "Li3PrSb2", "space_group": "P-3m1", "property": "band gap", "method": {"name": "HSE06, without phonons or spin–orbit coupling", "program": "our DFT code", "known_error": "In our tests on six semiconductors with 4f electrons in the core, HSE06's gap was narrower than the measured one, mostly an edge of absorption, by 0.35 eV on average and by up to 0.6."}, "notes": ["Real 4f levels can lie within the gap, and absorb light below it.", "Spin–orbit coupling, which is left out, may narrow this gap.", "The remaining notes are on the crystal's structure and ground state.", "Pr is calculated as trivalent, with its 4f electrons held in the core, so their moment and levels are left out. Its PAW file is pslibrary's, regenerated with an added f projector that was set by agreement with VASP.", "The ground state's values with spin–orbit coupling are our DFT code's without it, plus the changes that VASP finds in r²SCAN, since our DFT code can't add it with our PAW files that hold 4f electrons in the core."], "caution": "The crystal's structure or ground state is in some doubt; see the notes after the results.", "structure": {"cell": {"a": 4.608, "c": 7.397}, "sites": [["Li", "1a", 0, 0, 0], ["Li", "2d", "1/3", "2/3", 0.1442], ["Pr", "1b", 0, 0, 0.5], ["Sb", "2d", "1/3", "2/3", 0.7574]], "relaxed_in": "r²SCAN", "starting_structure": "a calculated one from the Materials Project"}, "values": {"band_gap_eV": 0.08, "gap_type": "indirect", "valence_top_at": "Γ", "conduction_bottom_at": "L", "least_direct_gap_eV": 1.08, "least_direct_gap_at": "L", "band_gap_with_spin_orbit_eV": null}, "ground_state": {"method": "r²SCAN", "program": "our DFT code", "energy_above_hull_meV_per_atom": 0, "band_gap_eV": 0.0, "band_gap_with_spin_orbit_eV": 0.0, "magnetic_order_without_4f_moments": "none"}, "notes_on_the_results": {"notes": ["The gap with spin–orbit coupling isn't calculated, since our PAW files with 4f electrons in the core are only scalar-relativistic. The change that VASP finds in the ground state's gap can't stand in for it, since that gap is closed or may be inverted.", "The remaining notes are on the crystal's structure and ground state.", "The ground state's bands, in r²SCAN, touch or overlap only slightly, and that functional can close a real gap."]}, "run_times": {"this_property": ["Our DFT code, HSE06 single point (6 atoms, 144 k-points): 23 s on 16 vCPUs (AMD EPYC)."]}}